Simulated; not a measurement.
{"material": "amorphous Ta₆₄Zr₂₂Si₁₄ oxide", "family": "optical oxide films and glasses", "design": {"base": "Ta", "second": "Si", "second_percent": 14, "third": "Zr", "third_percent": 22, "fourth": null, "fourth_percent": 0}, "nominal_atomic_percent": {"O": 69.88, "Si": 4.22, "Ta": 19.28, "Zr": 6.63}, "method": "One cell of this glass, which learned potentials quenched from the melt and DFT then relaxed. One cell's values scatter about the glass's. Springs kept the hot anions from pairing. So fast a quench leaves more disorder than a real glass has, and the composition may really crystallise or unmix. VASP then calculated the cells in r²SCAN+rVV10 at one k-point, without spin. A cell counts as relaxed if no force is over 0.15 eV/Å. A learned potential proposes how the ions follow a strain or a field, and directions in which it slides are pinned. That can leave one cell's modulus a fifth too high. The moduli are Voigt's averages, an upper bound. Neighbours are counted within 1.32 times the cation's usual distance to its three nearest anions, and their means are over the cations. The mean bond length averages each kind of bond's median. The formation energy is from the elements' crystals and molecules, whose runs had their own cutoff and k-meshes, with no correction. The electrons' responses are plain r²SCAN's. The spectrum is of independent electrons on a finer mesh, with the empty bands raised by HSE06's shift. Tauc's line is fitted where α is 30,000 to 200,000 per cm, and no gap is given where it ends well below the cells' lowest transitions. The index is at 633 nm, from ε∞ in a finite field, with that spectrum's dispersion.", "check_against_measurements": {"summary": "Against measurements on dense films and bulk glasses of oxides and oxynitrides, this method's mean error, and its root-mean-square error in a change, were: density 1% low and 5% (45 cases); Young's modulus 18% low and 21% (29 cases); index 1% high and 3% (34 cases); dielectric constant κ 3% low and 37% (76 cases); Tauc gap 13% low and 23% (31 cases, and 1 with no value). Over amorphous materials of all sorts, they were 1% high and 2% for 50 bond lengths, and 1% high and 13% for 53 coordination numbers. No formation energy or thermal conductivity was compared.", "properties": {"density": {"bar": "met", "least_change_taken_as_resolved": "12%"}, "Young's modulus": {"bar": "missed, with an error in a change of 21% (23% among films), against a bar of 11% and 64% for predicting no change", "least_change_taken_as_resolved": "26%"}, "refractive index": {"bar": "missed, with an error in a change of 4.1% among films, against a bar of 3.5% and 19% for predicting no change", "least_change_taken_as_resolved": "7%"}, "dielectric constant κ": {"bar": "missed, with an error in a change of 37% (45% among films), against a bar of 15% and 90% for predicting no change", "least_change_taken_as_resolved": "57%"}, "Tauc gap": {"bar": "missed, with an error in a change of 23%, against a bar of 9% and 39% for predicting no change", "least_change_taken_as_resolved": "26%"}, "mean bond length": {"bar": "missed, with an error in a change of 2.7% among films, against a bar of 2% and 22% for predicting no change", "least_change_taken_as_resolved": "4%"}, "mean coordination number": {"bar": "missed, with an error in a change of 13% (15% among films), against a bar of 10% and 69% for predicting no change", "least_change_taken_as_resolved": "17%"}}}, "atoms_in_the_cell": {"O": 72, "Si": 5, "Ta": 20, "Zr": 6}, "density_g_per_cm3": 6.242, "youngs_modulus_gpa": 95.078, "mean_coordination": 5.452, "mean_bond_length_angstrom": 1.941, "formation_energy_ev_per_atom": -3.1, "static_dielectric_constant": 13.998, "refractive_index": 2.001, "tauc_gap_ev": 4.85, "bulk_modulus_gpa": 75.583, "shear_modulus_gpa": 36.842, "electronic_dielectric_constant": 3.856, "hse06_gap_between_levels_at_gamma_ev": 4.744, "failures": [], "structure_from_the_learned_potential": {"cubic_cell_side_angstrom": 11.376, "positions_angstrom": {"O": [[4.703, 7.883, 2.509], [6.029, 0.561, 3.79], [5.846, 3.662, 11.097], [5.121, 1.366, 9.867], [3.279, 7.154, 4.675], [5.714, 10.592, 1.336], [9.976, 9.644, 9.651], [3.012, 9.964, 1.821], [9.796, 2.611, 6.62], [2.931, 3.357, 0.149], [0.894, 9.124, 0.193], [6.234, 1.272, 7.436], [2.276, 7.008, 10.824], [10.984, 7.803, 3.694], [7.341, 3.625, 7.105], [0.317, 4.603, 7.638], [4.132, 11.336, 7.918], [8.755, 2.488, 3.095], [7.634, 6.469, 7.223], [2.818, 1.151, 3.502], [9.879, 5.463, 2.356], [4.042, 4.08, 2.886], [2.47, 11.344, 5.956], [0.163, 2.254, 3.939], [2.893, 5.038, 6.488], [5.791, 3.86, 4.936], [10.527, 7.123, 9.011], [3.175, 4.841, 9.139], [7.002, 7.049, 1.398], [5.926, 6.15, 9.875], [8.69, 2.063, 8.953], [11.024, 6.919, 0.245], [4.652, 1.547, 1.262], [5.276, 6.311, 6.798], [1.631, 7.179, 7.269], [1.811, 7.44, 1.972], [9.274, 9.894, 4.576], [11.009, 4.798, 4.638], [7.228, 1.526, 0.625], [6.748, 9.376, 3.833], [8.266, 7.215, 3.909], [8.72, 11.271, 7.68], [10.929, 0.987, 9.283], [4.131, 7.511, 8.788], [9.665, 0.35, 0.235], [10.276, 6.877, 6.071], [5.869, 6.092, 4.057], [8.479, 4.872, 4.954], [7.453, 11.016, 10.202], [5.901, 9.076, 8.017], [0.793, 4.674, 0.696], [10.702, 2.689, 1.036], [1.382, 2.793, 9.098], [4.508, 5.597, 0.522], [10.888, 10.335, 2.258], [1.652, 9.208, 4.522], [9.16, 9.049, 0.681], [2.25, 9.721, 9.25], [8.515, 3.858, 0.607], [10.589, 3.934, 10.182], [8.508, 11.234, 2.315], [3.42, 8.957, 6.656], [3.968, 9.909, 4.227], [7.826, 7.963, 9.531], [8.825, 6.09, 11.02], [3.995, 2.609, 7.792], [1.646, 0.835, 0.063], [4.437, 10.233, 10.438], [0.171, 11.295, 4.901], [8.184, 0.959, 5.321], [1.684, 2.556, 6.271], [6.341, 4.328, 2.153]], "Si": [[1.135, 7.561, 0.478], [5.458, 4.56, 3.512], [2.874, 9.912, 5.445], [4.87, 1.342, 8.286], [9.579, 10.475, 1.279]], "Ta": [[3.045, 8.394, 3.035], [9.439, 7.905, 10.452], [10.342, 4.943, 0.569], [9.94, 6.292, 4.115], [1.535, 1.303, 4.825], [3.842, 6.127, 10.231], [4.006, 9.628, 8.666], [11.013, 9.717, 4.022], [8.037, 1.633, 7.149], [11.334, 6.44, 7.489], [6.024, 0.298, 11.216], [9.307, 11.363, 9.474], [4.525, 3.463, 1.046], [6.609, 7.6, 3.088], [7.652, 11.039, 4.002], [3.43, 6.842, 6.47], [8.891, 2.125, 1.303], [2.419, 3.602, 7.677], [6.952, 5.023, 6.033], [6.388, 7.322, 8.373]], "Zr": [[2.326, 10.437, 11.189], [4.418, 0.061, 2.705], [10.64, 2.848, 8.549], [6.909, 5.272, 0.301], [1.06, 2.764, 11.184], [9.946, 3.148, 4.637]]}}, "structure_relaxed_by_dft": {"cubic_cell_side_angstrom": 11.324, "positions_angstrom": {"O": [[4.667, 7.82, 2.487], [6.003, 0.6, 3.775], [5.826, 3.641, 11.022], [5.108, 1.36, 9.799], [3.274, 7.144, 4.683], [5.705, 10.489, 1.336], [9.96, 9.578, 9.613], [2.982, 9.892, 1.819], [9.751, 2.6, 6.585], [2.94, 3.296, 0.117], [0.852, 9.078, 0.231], [6.189, 1.236, 7.352], [2.28, 7.026, 10.771], [10.94, 7.787, 3.601], [7.315, 3.61, 7.115], [0.32, 4.593, 7.609], [4.058, 11.302, 7.88], [8.688, 2.487, 3.096], [7.634, 6.464, 7.186], [2.812, 1.141, 3.446], [9.842, 5.393, 2.372], [4.025, 4.029, 2.876], [2.458, 0.013, 5.915], [0.172, 2.289, 3.856], [2.856, 5.038, 6.436], [5.786, 3.814, 4.925], [10.479, 7.071, 8.986], [3.125, 4.829, 9.1], [6.97, 7.029, 1.361], [5.879, 6.141, 9.833], [8.651, 2.035, 8.927], [10.962, 6.868, 0.265], [4.64, 1.486, 1.213], [5.274, 6.262, 6.775], [1.626, 7.179, 7.268], [1.79, 7.349, 1.983], [9.212, 9.85, 4.575], [10.985, 4.803, 4.673], [7.19, 1.513, 0.614], [6.688, 9.34, 3.828], [8.23, 7.189, 3.876], [8.692, 11.199, 7.624], [10.909, 0.966, 9.225], [4.103, 7.467, 8.695], [9.641, 0.344, 0.226], [10.249, 6.942, 6.02], [5.855, 6.054, 4.041], [8.462, 4.857, 4.946], [7.433, 10.951, 10.155], [5.872, 9.064, 7.97], [0.821, 4.664, 0.658], [10.657, 2.692, 1.06], [1.386, 2.768, 9.052], [4.468, 5.548, 0.538], [10.863, 10.328, 2.277], [1.635, 9.176, 4.524], [9.121, 9.003, 0.716], [2.211, 9.659, 9.224], [8.472, 3.831, 0.603], [10.527, 3.894, 10.136], [8.471, 11.201, 2.305], [3.403, 8.945, 6.639], [3.963, 9.852, 4.215], [7.784, 7.936, 9.524], [8.79, 6.034, 10.954], [3.99, 2.629, 7.722], [1.627, 0.827, 0.115], [4.418, 10.184, 10.396], [0.151, 11.294, 4.882], [8.167, 0.985, 5.284], [1.628, 2.556, 6.237], [6.327, 4.285, 2.142]], "Si": [[1.124, 7.512, 0.495], [5.443, 4.517, 3.504], [2.859, 9.897, 5.424], [4.838, 1.343, 8.221], [9.558, 10.435, 1.293]], "Ta": [[3.012, 8.33, 3.038], [9.414, 7.87, 10.433], [10.291, 4.903, 0.568], [9.911, 6.287, 4.103], [1.524, 1.33, 4.765], [3.828, 6.097, 10.192], [3.963, 9.589, 8.618], [10.962, 9.683, 4.035], [7.997, 1.623, 7.116], [11.278, 6.432, 7.45], [5.984, 0.269, 11.16], [9.28, 11.302, 9.423], [4.516, 3.422, 1.035], [6.568, 7.571, 3.055], [7.614, 10.995, 3.995], [3.425, 6.828, 6.488], [8.847, 2.097, 1.307], [2.394, 3.599, 7.633], [6.923, 5.002, 6.021], [6.377, 7.315, 8.333]], "Zr": [[2.295, 10.382, 11.161], [4.414, 0.038, 2.695], [10.604, 2.83, 8.499], [6.896, 5.242, 0.284], [1.054, 2.753, 11.137], [9.903, 3.156, 4.611]]}}, "run_times": ["melt and quench on the learned potential PET-MAD-S 1.6 (with VASP's single points, to correct its pressure), 6 runs (96 to 103 atoms): 7,499 to 8,879 s each on 4 vCPUs (AMD EPYC).", "r²SCAN+rVV10 relaxation in VASP, 6 runs (96 to 103 atoms): 305 to 754 s each on 16 vCPUs (AMD EPYC, Intel Xeon).", "r²SCAN response to a field in VASP, 4 runs (96 to 103 atoms): 2,306 to 4,121 s each on 16 vCPUs (AMD EPYC).", "r²SCAN+rVV10 force constants in VASP, 4 runs (96 to 103 atoms): 474 to 856 s each on 16 vCPUs (AMD EPYC, Intel Xeon).", "r²SCAN+rVV10 elastic constants in VASP, 6 runs (96 to 103 atoms): 1,081 to 1,555 s each on 16 vCPUs (AMD EPYC).", "HSE06 levels in VASP, 4 runs (96 to 103 atoms): 205 to 384 s each on 16 vCPUs (AMD EPYC, Intel Xeon).", "r²SCAN optical spectrum in VASP, 4 runs (96 to 103 atoms): 572 to 1,172 s each on 16 vCPUs (AMD EPYC, Intel Xeon).", "r²SCAN response to a field in VASP (again, by damped steps, as the Born charges had missed their sum rule) (96 atoms): 2,810 s on 16 vCPUs (AMD EPYC)."]}